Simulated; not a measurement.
{"formula": "MgSO4", "space_group": "Pnma", "property": "dielectric response", "method": {"name": "r²SCAN perturbation theory, at 0 K", "program": "dft", "known_error": "In our tests against measurements, in r²SCAN, electronic permittivities of main-group and closed-shell compounds were typically 4% too high (65 crystals), and static ones under 20 were 4% off (85, mostly measured at room temperature)."}, "notes": ["The indices and the reflectance, at normal incidence, hold well below the gap and above the vibrations, and the polarisability is by Clausius and Mossotti's relation. A single permittivity is a mean over directions, and the single index and the reflectance follow from the mean electronic permittivity. The principal indices are listed lowest first, and the birefringence is their spread.", "Tensors have x along a and y in the plane of a and b, and a Born tensor is that of the atom at its site's listed position, with a row for each direction of the field. An element's sites are numbered in the structure's order.", "The listed frequencies are harmonic, at Γ and transverse, with each degenerate set given once. Stability away from Γ wasn't calculated.", "The remaining notes are on the crystal's structure and ground state.", "The gap in r²SCAN is typically 20 to 30% too narrow, by our tests."], "structure": {"cell": {"a": 8.611, "b": 6.66, "c": 4.756}, "sites": [["Mg", "4a", 0, 0, 0], ["S", "4c", 0.1788, 0.25, 0.476], ["O", "4c", 0.1244, 0.25, 0.7728], ["O", "4c", 0.3529, 0.25, 0.4613], ["O", "8d", 0.1249, 0.0674, 0.3367]], "relaxed_in": "r²SCAN", "starting_structure": "a measured one from the Crystallography Open Database"}, "values": {"static_permittivity": 8.01, "electronic_permittivity": 2.47, "ionic_permittivity": 5.54, "refractive_index": 1.57, "principal_refractive_indices": [1.57, 1.572, 1.575], "birefringence": 0.005, "reflectance_below_the_gap": 0.05, "electronic_polarisability_Å3_per_formula_unit": 5.36, "static_permittivity_tensor": [[7.93, 0, 0], [0, 9.52, 0], [0, 0, 6.59]], "electronic_permittivity_tensor": [[2.47, 0, 0], [0, 2.46, 0], [0, 0, 2.48]], "born_charges_e": [{"site": "Mg", "mean": 2.3, "tensor": [[2.37, -0.2, 0.06], [0.17, 2.22, 0.21], [0.02, -0.27, 2.31]]}, {"site": "S", "mean": 3.62, "tensor": [[3.62, 0, -0.13], [0, 3.55, 0], [0.14, 0, 3.68]]}, {"site": "O1", "mean": -1.51, "tensor": [[-1.18, 0, 0.61], [0, -1.16, 0], [0.53, 0, -2.19]]}, {"site": "O2", "mean": -1.56, "tensor": [[-2.51, 0, 0.06], [0, -1.24, 0], [-0.04, 0, -0.94]]}, {"site": "O3", "mean": -1.42, "tensor": [[-1.15, -0.33, -0.29], [-0.35, -1.68, -0.54], [-0.33, -0.52, -1.43]]}], "infrared_active_frequencies_cm-1": [87, 98, 146, 182, 186, 202, 215, 238, 245, 283, 326, 357, 405, 416, 423, 492, 495, 498, 598, 600, 615, 630, 688, 1002, 1010, 1059, 1097, 1139, 1168, 1192], "permittivity_that_each_adds": [0.01, 1.54, 0.04, 0.21, 1.16, 0.05, 0.02, 0.94, 0.05, 0.19, 0.01, 0.33, 0.02, 0.16, 0.06, 0.01, 0.05, 0.07, 0.05, 0.01, 0.01, 0.0, 0.07, 0.02, 0.04, 0.12, 0.04, 0.12, 0.03, 0.13], "other_optical_frequencies_cm-1": [96, 117, 143, 156, 158, 161, 169, 175, 201, 212, 234, 239, 250, 254, 262, 281, 300, 404, 443, 468, 494, 498, 505, 592, 596, 607, 619, 675, 692, 710, 1001, 1008, 1039, 1119, 1130, 1212, 1219, 1223, 1259], "highest_polar_longitudinal_frequency_cm-1": 1290}, "measured": ["The measured highest Raman-active phonon that isn't an LO mode is 1256 cm⁻¹, by Raman spectroscopy, on a powder (Wang et al., Geochimica et Cosmochimica Acta, 2006).", "A measured frequency includes anharmonicity, which a harmonic one leaves out, and a mode that the measurement doesn't see can lie higher.", "Measured on MgSO4 (orthorhombic, Cmcm): refractive index 1.56 (at 589 nm, single value).", "Measured on MgSO4 (phase not stated): refractive index 1.56 (293 K).", "Measured on MgSO4 (phase not stated): static permittivity 8.2 (298 K).", "Measured on MgSO4 (phase not stated): static permittivity 8.2 (293 K, at 500 kHz)."], "ground_state": {"method": "r²SCAN", "program": "dft", "energy_above_hull_meV_per_atom": 5, "magnetic_order": "none"}, "notes_on_the_results": {"notes": ["Of the 5.54 that the ions add to the mean permittivity, 1.54 comes from the vibration at 98 cm⁻¹ (kinetic energy 92% Mg), 1.16 from that at 186 cm⁻¹ (79% Mg and 20% O) and 0.94 from that at 238 cm⁻¹ (87% Mg and 12% O). The polar vibrations' mean frequency, weighted by what each adds and taken over inverse squares, is 156 cm⁻¹.", "The lowest optical vibration's kinetic energy is 61% O, 21% S and 18% Mg, and the highest one's 56% O and 44% S.", "The structure's symmetry forbids piezoelectricity.", "The remaining notes are on the crystal's structure and ground state.", "The crystal lies 5 meV per atom above another structure of this formula, a measured one (COD 2300128) in space group Cmcm."]}, "run_times": {"this_property": ["r²SCAN DFPT Γ-point phonons, permittivity and Born charges with their ground state (24 atoms, 36 k-points, further k-points of its own for the field's response): 1.9 min on 4 vCPUs (Intel Xeon 6975P-C)."]}}